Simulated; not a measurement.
{"material": "I4/mmm TiH₂(112) on Fd-3m LaPt₂(110)", "family": "joints between two conductors", "design": {"substrate": "LaPt2", "film": "TiH2", "fit": 1}, "method": "One abrupt interface between two stoichiometric slabs in vacuum, at 0 K, with the film strained to the substrate. Indices are on the axes of each space group's standard setting. Each crystal was relaxed beforehand in r²SCAN+rVV10 in VASP. The learned potential PET-MAD ranked its faces and endings, and with D3 chose the arrangement, and but for magnetic metals and some other magnets set the film's thinning and inner displacements and each slab's far face, which DFT holds as they are. r²SCAN+rVV10 in our DFT code (PAW, 480 eV, dipole correction) relaxed up to 6 Å on each side of the interface, and the same atoms of each slab alone, for up to three pairs of endings. The values are those of the pair with the highest work of separation less the cost of its two cuts, which is the potential's less what the bare slabs gain in DFT.", "check_against_measurements": {"summary": "The works were compared with published values for 30 pairs. The 6 pairs of solid elements, whose values rest on estimated surface energies, were 0.27 J/m² off (root mean square), but the 24 of a metal on a carbide, nitride or boride, mostly measured as liquid drops and then raised by 28% (the median by which the solid metals' calculated surface energies exceed their liquids' measured surface tensions), were 1.3 J/m² too high on average, and their differences hardly beat predicting none (1.15 against 1.26 J/m²). The work functions of 41 faces, nearly all of elements, were 0.31 eV off, and 0.11 eV too low on average. Works between other compounds, and the distance, are unchecked. About a fifth of the library was added after this comparison: most of its magnets, ordered alloys and semimetals, every crystal of over 24 atoms, and those with Pr, Nd or a noble gas.", "properties": {"work of separation": {"bar": "missed, with an error in a change of 1.18 J/m², against a bar of 0.45 and 1.44 for predicting no change", "least_change_taken_as_resolved": "1.45 J/m²"}, "contact potential": {"bar": "missed, with an error in a change of 0.41 eV, against a bar of 0.30 and 0.82 for predicting no change", "least_change_taken_as_resolved": "0.45 eV"}}}, "warnings": ["Nothing tests how far the two crystals would react in time, or whether this interface could be grown. Other faces, endings or oxygen contents can give very different values."], "caution": "Some of these results are doubtful; see the notes after them.", "substrate": {"formula": "LaPt2", "space_group": "Fd-3m", "lattice_lengths_A": [7.801, 7.801, 7.801], "face": "(110)", "cells_in_the_ending": 1, "outer_planes_before_relaxing": "Pt₂, La₂Pt₂ at 1.4 Å, Pt₂ at 2.8 Å", "on_the_relaxed_bare_face": "each element's outermost atom lies at a depth of 0.0 Å for La and 0.3 Å for Pt", "bare_work_function_eV": 3.38}, "film": {"formula": "TiH2", "space_group": "I4/mmm", "lattice_lengths_A": [3.194, 3.194, 4.168], "face": "(112)", "cells_in_the_ending": 1, "outer_planes_before_relaxing": "TiH₂, TiH₂ at 1.5 Å", "on_the_relaxed_bare_face": "each element's outermost atom lies at a depth of 0.0 Å for H and 0.4 Å for Ti", "note": "The lattice lengths are the unstrained crystal's, and the bare levels the strained film's.", "bare_work_function_eV": 3.26}, "fit": "3 cells of TiH₂(112) on 1 of LaPt₂(110), with [1-31] along [1-10], in 43.0 Å² and 93 atoms; the film is strained by +3.6% and −0.3% in the plane and −2.2% along its normal", "values": {"work_of_separation_J_per_m2": 2.33, "shortest_distance_across_A": 1.84, "contact_potential_eV": -0.12}, "standard_errors": {"work_of_separation_J_per_m2": 0.05, "contact_potential_eV": 0.32, "shortest_distance_across_A": 0.29}, "definitions": {"work_of_separation_J_per_m2": "The energy to part the interface into two relaxed slabs, with the film still strained.", "shortest_distance_across_A": "The shortest distance between an atom of the substrate and one of the film.", "contact_potential_eV": "The film's work function less the substrate's, on the bare faces that join.", "standard_errors": "Rough allowances for tied endings, a field in a slab, charge in r²SCAN's bands or a semimetal's gap on the k-mesh. They aren't statistical, and leave out the method's own error."}, "search": ["the learned potential PET-MAD, with D3's dispersion, relaxed 32 placings of 3 pairs of endings, and has a work of separation of 2.39 J/m² for this one", "LaPt₂ ends, before relaxing and in one cell of its face, in Pt₂, La₂Pt₂ at 1.4 Å, Pt₂ at 2.8 Å", "TiH₂ ends, before relaxing and in one cell of its face, in TiH₂, TiH₂ at 1.5 Å"], "other_endings": ["in the same DFT with LaPt₂ ending in La₂Pt₂, Pt₂ at 1.4 Å, La₂Pt₂ at 2.8 Å, which ranks 0.10 J/m² behind: contact potential +0.52 eV and work of separation 2.24 J/m², with a bare work function of 2.74 eV for LaPt₂ and H–Pt nearest across (its joined cell's furthest atom, of Ti, moved 0.57 Å)", "in the same DFT with LaPt₂ ending in Pt, La₂Pt₂ at 1.4 Å, Pt₂ at 2.8 Å (the cut goes through a plane of Pt₂, and leaves it partly filled, with Pt), which ranks 0.27 J/m² behind: contact potential −0.49 eV and work of separation 2.00 J/m², with a bare work function of 3.75 eV for LaPt₂ and H–Pt nearest across (its joined cell's furthest atom, of Pt, moved 0.56 Å)", "another pair of endings ties with the first, in this ranking or in the potential's alone, so its values could have come first"], "bonding": "shortest distance across 1.84 Å (H–Pt, the film's atom first); contacts within 1.17 times their covalent radii and 0.7 Å of both atoms' shortest: H–Pt 4.6 per nm² at 1.84–1.92 Å, H–La 4.6 per nm² at 2.55–2.57 Å, Ti–Pt 4.6 per nm² at 2.84–3.07 Å, Ti–La 2.3 per nm² at 3.24 Å", "structure": {"cell_A": [[5.516, 0.0, 0.0], [0.0, 7.801, 0.0], [0.0, 0.0, 36.0]], "symbols": "La La Pt Pt Pt Pt La La Pt Pt Pt Pt La La Pt Pt Pt Pt La La Pt Pt Pt Pt La La Pt Pt Pt Pt Ti H H Ti H H Ti H H Ti H H Ti H H Ti H H Ti H H Ti H H Ti H H Ti H H Ti H H Ti H H Ti H H Ti H H Ti H H Ti H H Ti H H Ti H H Ti H H Ti H H Ti H H", "substrate_atoms": 30, "positions_from_the_learned_potential_A": [[0.0, 2.16, 6.57], [2.75, 7.6, 6.58], [4.14, 4.87, 7.09], [1.38, 4.88, 7.08], [2.76, 2.64, 7.73], [5.52, 7.11, 7.74], [2.76, 5.9, 9.53], [0.01, 3.84, 9.53], [1.39, 0.97, 9.38], [4.14, 0.98, 9.38], [0.0, 6.85, 10.8], [2.76, 2.9, 10.8], [0.0, 1.95, 12.18], [2.76, 0.0, 12.18], [4.14, 4.88, 12.18], [1.38, 4.88, 12.18], [2.76, 2.93, 13.56], [0.0, 6.83, 13.56], [2.77, 5.85, 14.94], [0.0, 3.92, 14.95], [1.37, 0.98, 14.91], [4.12, 0.97, 14.93], [0.03, 6.81, 16.31], [2.74, 2.94, 16.3], [0.06, 1.97, 17.64], [2.7, 7.78, 17.67], [4.1, 4.87, 17.63], [1.35, 4.85, 17.85], [2.79, 2.76, 19.03], [5.38, 6.93, 19.03], [2.56, 6.46, 29.02], [4.35, 7.15, 29.43], [0.79, 5.76, 29.43], [5.32, 6.45, 27.9], [5.24, 4.56, 27.74], [3.57, 5.74, 27.74], [2.56, 6.44, 26.31], [4.38, 7.09, 26.33], [0.73, 5.77, 26.33], [5.28, 6.39, 24.83], [5.25, 4.46, 24.83], [3.47, 5.72, 24.83], [2.5, 6.38, 23.33], [4.3, 7.04, 23.35], [0.7, 5.68, 23.35], [5.26, 6.35, 21.86], [5.19, 4.42, 21.85], [3.47, 5.64, 21.89], [2.48, 6.23, 20.45], [4.24, 6.99, 20.43], [0.68, 5.71, 20.41], [4.4, 1.26, 29.02], [0.67, 1.95, 29.43], [2.62, 0.56, 29.43], [1.65, 1.25, 27.9], [1.56, 7.16, 27.74], [5.41, 0.54, 27.74], [4.39, 1.24, 26.31], [0.7, 1.89, 26.33], [2.57, 0.57, 26.33], [1.61, 1.19, 24.83], [1.58, 7.06, 24.83], [5.31, 0.52, 24.83], [4.34, 1.17, 23.34], [0.67, 1.81, 23.27], [2.49, 0.52, 23.28], [1.56, 1.17, 21.63], [1.54, 7.05, 21.84], [5.32, 0.48, 21.87], [4.27, 1.13, 20.46], [0.48, 1.9, 20.17], [2.54, 0.31, 20.17], [0.73, 3.86, 29.02], [2.51, 4.55, 29.43], [4.46, 3.16, 29.43], [3.49, 3.85, 27.9], [3.4, 1.96, 27.74], [1.73, 3.14, 27.74], [0.72, 3.84, 26.31], [2.54, 4.49, 26.33], [4.41, 3.17, 26.33], [3.44, 3.79, 24.83], [3.42, 1.86, 24.83], [1.63, 3.12, 24.83], [0.67, 3.74, 23.32], [2.48, 4.43, 23.33], [4.37, 3.09, 23.32], [3.39, 3.73, 21.79], [3.33, 1.82, 21.89], [1.56, 3.08, 21.79], [0.61, 3.85, 20.31], [2.43, 4.39, 20.37], [4.35, 3.09, 20.29]], "relaxed_positions_A": [[0.0, 2.16, 6.57], [2.75, 7.6, 6.58], [4.14, 4.87, 7.09], [1.38, 4.88, 7.08], [2.76, 2.64, 7.73], [5.52, 7.11, 7.74], [2.76, 5.9, 9.53], [0.01, 3.84, 9.53], [1.39, 0.97, 9.38], [4.14, 0.98, 9.38], [0.0, 6.85, 10.8], [2.76, 2.9, 10.8], [0.0, 1.95, 12.18], [2.76, 0.0, 12.18], [4.14, 4.88, 12.18], [1.38, 4.88, 12.18], [2.76, 2.93, 13.56], [0.0, 6.83, 13.56], [2.78, 5.86, 14.94], [0.01, 3.92, 14.94], [1.39, 0.98, 14.9], [4.15, 0.98, 14.91], [0.06, 6.83, 16.29], [2.76, 2.94, 16.3], [0.1, 2.0, 17.65], [2.73, 7.79, 17.67], [4.15, 4.9, 17.59], [1.4, 4.88, 17.86], [2.89, 2.81, 19.02], [5.45, 6.98, 19.0], [2.52, 6.44, 29.05], [4.31, 7.13, 29.46], [0.75, 5.74, 29.46], [5.28, 6.43, 27.93], [5.2, 4.54, 27.77], [3.53, 5.72, 27.77], [2.52, 6.42, 26.34], [4.34, 7.07, 26.36], [0.69, 5.75, 26.36], [5.24, 6.37, 24.86], [5.21, 4.44, 24.86], [3.43, 5.7, 24.86], [2.47, 6.36, 23.37], [4.28, 7.01, 23.36], [0.66, 5.67, 23.37], [5.22, 6.3, 21.86], [5.15, 4.39, 21.87], [3.44, 5.62, 21.89], [2.43, 6.17, 20.45], [4.21, 6.94, 20.36], [0.62, 5.67, 20.4], [4.36, 1.24, 29.05], [0.63, 1.93, 29.46], [2.58, 0.54, 29.46], [1.61, 1.23, 27.93], [1.52, 7.14, 27.77], [5.37, 0.52, 27.77], [4.35, 1.22, 26.34], [0.66, 1.87, 26.36], [2.53, 0.55, 26.36], [1.57, 1.17, 24.86], [1.54, 7.04, 24.86], [5.27, 0.5, 24.86], [4.3, 1.14, 23.38], [0.63, 1.79, 23.3], [2.46, 0.5, 23.3], [1.52, 1.13, 21.63], [1.51, 7.0, 21.85], [5.27, 0.44, 21.89], [4.24, 1.07, 20.47], [0.45, 1.87, 20.19], [2.52, 0.28, 20.19], [0.68, 3.84, 29.05], [2.47, 4.53, 29.46], [4.42, 3.14, 29.46], [3.45, 3.83, 27.93], [3.36, 1.94, 27.77], [1.69, 3.12, 27.77], [0.68, 3.82, 26.34], [2.5, 4.47, 26.36], [4.37, 3.15, 26.36], [3.4, 3.77, 24.86], [3.38, 1.84, 24.86], [1.59, 3.1, 24.86], [0.63, 3.72, 23.37], [2.44, 4.4, 23.36], [4.33, 3.07, 23.35], [3.35, 3.71, 21.83], [3.3, 1.79, 21.9], [1.53, 3.05, 21.82], [0.58, 3.82, 20.37], [2.41, 4.33, 20.39], [4.31, 3.05, 20.29]], "largest_force_eV_per_A": 0.078}, "notes_on_the_results": {"warnings": ["Alone, the slab of LaPt₂ has rearranged, moving an atom of La by 1.7 Å. Its bare levels are that slab's, and the work is measured against it."]}, "run_times": ["structure search with the learned potential PET-MAD and D3 (93 atoms): 167 s on 16 vCPUs (AMD EPYC).", "r²SCAN+rVV10 relaxation of a slab in our DFT code (93 atoms): 439 s on 16 vCPUs (Intel Xeon).", "r²SCAN+rVV10 single point of a slab in our DFT code, 2 runs (30 to 93 atoms): 213 to 563 s each on 16 vCPUs (Intel Xeon).", "r²SCAN+rVV10 relaxation of a slab in our DFT code, 6 runs (30 to 93 atoms): 41 to 244 s each on 16 vCPUs (AMD EPYC, Intel Xeon).", "r²SCAN+rVV10 single point of a slab in our DFT code, 5 runs (30 to 93 atoms): 17 to 154 s each on 16 vCPUs (AMD EPYC, Intel Xeon)."]}